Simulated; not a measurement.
{"fragment": "CHCHCHCHC", "formula": "C5H4", "face": "C54-TiSi₂(131)", "about": "Part of a network of reactions for the thermal atomic layer deposition of TiSi2 on itself. The slab was cut from the crystal at rev-vdW-DF2's lattice (a = 4.805, b = 8.267, c = 8.541 Å), and is 7.5 Å thick, with its lowest 50% of atoms held and Si and Ti outermost. In rev-vdW-DF2 its surface energy is 10% above that of the lowest face that was tried, (111), at chemical potentials midway between those of the film's equilibria with its two neighbouring solids. In rev-vdW-DF2's tests of this slab with Cl, CO and an adatom, a finer k-mesh than the energies' moved an energy of adsorption by up to 0.01 eV (0.8%), a wider cell (where the site was the same) by 0.008 eV (0.5%), and more held layers by 0.01 eV (0.7%), where the percentages are of those energies' mean size. By rev-vdW-DF2's static energies this ending would take up more Si even at the film's Si-poor limit, so a lone fragment here binds to a face that would probably be partly covered. The film is taken to be this form of the crystal, though it may grow in another, or be amorphous.", "method": "Plane-wave PAW DFT. rev-vdW-DF2 made the structures and vibrations, from starts that learned potentials proposed, and r²SCAN+rVV10, optB88-vdW and RPBE are single points on those structures. optB88-vdW is close kin to rev-vdW-DF2, so their agreement shows little, and RPBE has no dispersion, so it binds large fragments too weakly. A star marks what is adsorbed. Each fragment is alone in its cell on a clean face, where a film that grows is crowded and rough. Energies are electronic, with no zero-point energy unless they say so. The slab is Ti24Si48, with its lowest 36 atoms held, in a cell of 1.11 nm² by 25 Å, with a dipole correction. Its k-mesh is 2×2 shifted for structures and 3×3 shifted for energies, which are extrapolated from a Gaussian smearing of 0.2 eV. Each energy had a search for lower electronic states. rev-vdW-DF2's also tested for a magnet, and the other methods have spin only where it found one. Free molecules and solids were relaxed in rev-vdW-DF2 too, in cells and meshes of their own, and each method has one cutoff for them and the slab. Atoms count as bonded within 1.22 times the sum of their covalent radii plus 0.1 Å, and hollows of different stacking aren't told apart. Wavenumbers are with the slab held still, so by the reduced mass the stretch of a bond to one of its atoms is too low, by up to about half where that atom is much the lighter.", "search": "The learned potential PET-MAD relaxed 112 starts, which were made by docking it at random sites. It then tried 96 changes to the lowest. Another learned potential relaxed 144 more starts. DFT relaxed 5 of the proposed structures.", "known_errors": ["Against 9 binding energies of H, O and small molecules on Ru, Rh and Ir, derived from measurements, the mean absolute error was 0.33 eV (29% of the mean size) in rev-vdW-DF2, 0.49 (43%) in r²SCAN+rVV10, 0.33 (29%) in optB88-vdW and 0.29 (25%) in RPBE. In rev-vdW-DF2, all of them were too strong. RPBE's error is mostly that of NH₃ and two alkanes, which it binds too weakly or not at all. In rev-vdW-DF2, 7 differences between them of over 0.2 eV (0.61 on average) were 25% off, and 100% had the right sign. So rev-vdW-DF2 missed our pass mark (0.2 eV and 25%, with differences under 50% off and 85% right in sign). Trends between faces are barely tested. No measured case had a halogen, a precursor or a large ligand, or was on Mo or a compound.", "A random 75 early fragments were searched again, about three times as hard and from another seed. In rev-vdW-DF2 that found a state over 0.1 eV lower (3% of a mean formation energy) in 6 of them, by at most 0.8 eV. The larger ones among them had had about 50 to 65 starts on PET-MAD, where later ones have 112."], "first_starts_that_became_something_else_on_PET-MAD": {"cyclo[CCHCHCHCH]*": 3, "cyclo[CCH(CHCH)CH]*": 1}, "formation_energy_eV": {"reaction": "5 CH4(g) → CHCHCHCHC* + 8 H2(g)", "rev-vdW-DF2": 4.67, "r²SCAN+rVV10": 5.35, "optB88-vdW": 4.65, "RPBE": 6.48, "range": "1.83 eV, 35% of their mean size (0.70 eV without RPBE)", "signs": "agree"}, "in_rev-vdW-DF2": {"bonded": "C to 2 Si and 2 Ti; C to 1 Ti (×3); C to 1 Si and 2 Ti; H to 1 Ti", "bonds_to_the_slab_Å": {"C1–Si(s)": [1.85, 1.91], "C1–Ti(s)": [2.33, 2.45], "C2–Ti(s)": [2.38], "C4–Ti(s)": [2.41], "C6–Ti(s)": [2.39], "C8–Si(s)": [1.88], "C8–Ti(s)": [2.19, 2.46], "H9–Ti(s)": [1.99]}, "own_bonds_Å": {"C1–C2": 1.45, "C2–H3": 1.09, "C2–C4": 1.4, "C4–H5": 1.09, "C4–C6": 1.41, "C6–H7": 1.09, "C6–C8": 1.42, "C8–H9": 1.13}, "bader_charge_e": -2.94, "bader_charges_e": {"C1": -1.7, "C2": -0.12, "H3": 0.03, "C4": -0.1, "H5": 0.05, "C6": -0.12, "H7": 0.04, "C8": -1.03, "H9": 0.01}, "work_function_eV": {"clean": 4.38, "with_it": 4.08}, "d_band_centre_of_the_bonded_atoms_when_clean_eV": 1.14, "largest_move_of_a_slab_atom_Å": 0.44, "wavenumbers_cm-1": "169 185 248 300 354 386 429 527 568 642 730 791 828 866 907 993 1071 1188 1210 1320 1353 1431 1469 2594 3021 3050 3084", "poses_and_their_eV_above_it_on_the_structures_mesh": [["C to 2 Si and 2 Ti; C to 1 Ti (×3); C to 1 Si and 2 Ti; H to 1 Ti", 0.0], ["C to 2 Si and 2 Ti; C to 1 Ti (×2); C to 2 Ti; C to 1 Si and 1 Ti", 0.27], ["C to 2 Si and 1 Ti; C to 1 Si and 1 Ti (×2); C to 1 Ti (×2)", 0.29], ["C to 2 Si and 2 Ti; C to 1 Ti (×2); C to 1 Si and 1 Ti (×2)", 0.48], ["C to 1 Si and 2 Ti; C to 1 Ti; C to 2 Si and 1 Ti", 0.55]], "structure_Å": "C1 0.00 0.00 0.55; C2 -0.78 0.49 1.67; H3 -0.79 1.56 1.89; C4 -1.67 -0.31 2.41; H5 -2.31 0.18 3.15; C6 -1.86 -1.68 2.15; H7 -2.66 -2.20 2.69; C8 -1.11 -2.43 1.21; H9 -1.33 -3.54 1.34; Si(s) -0.23 0.93 -1.04; Ti(s) 2.17 -0.19 -0.57; Ti(s) -2.21 -0.55 0.07; Si(s) 0.36 -1.84 0.21; Ti(s) -1.44 -3.54 -0.65"}, "run_times": ["a search for a fragment's poses with the learned potential PET-MAD (81 atoms): 764 s on 16 vCPUs (Intel Xeon).", "relaxations with a learned potential, and not DFT (81 atoms): 16 s on one shared H100.", "rev-vdW-DF2 relaxation of a slab, 6 runs (72 to 81 atoms): 31 to 120 s each on 16 vCPUs (AMD EPYC, Intel Xeon).", "rev-vdW-DF2 single point on a slab, with a search for lower electronic states, 3 runs (72 to 81 atoms): 14 to 344 s each on 16 vCPUs (AMD EPYC, Intel Xeon).", "r²SCAN+rVV10 single point on a slab, with a search for lower electronic states, 2 runs (72 to 81 atoms): 103 to 104 s each on 16 vCPUs (AMD EPYC).", "optB88-vdW single point on a slab, with a search for lower electronic states, 2 runs (72 to 81 atoms): 31 to 85 s each on 16 vCPUs (AMD EPYC, Intel Xeon).", "RPBE single point on a slab, with a search for lower electronic states, 2 runs (72 to 81 atoms): 40 to 55 s each on 16 vCPUs (Intel Xeon).", "rev-vdW-DF2 force constants of an adsorbate by finite differences in the DFT code, 2 runs (81 atoms): 337 to 405 s each on 16 vCPUs (AMD EPYC, Intel Xeon)."]}